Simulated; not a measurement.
{"formula": "PdCuIn4", "space_group": "I422", "property": "orbital make-up of the electronic states", "method": {"name": "r²SCAN, with Löwdin's projections of the states", "program": "our DFT code", "known_error": "In our tests on 61 crystals, our DFT code and VASP agreed within 0.05 eV on a centre and 1 point on a share nine times in ten, but another choice of orbitals often changes a share by 10 to 60% of itself, and typically moves a centre by 0.1 eV, or by 0.3 for an early metal's d and 0.7 for a metal's p."}, "notes": ["Our DFT code projects the states on free atoms' orbitals, made orthogonal by Löwdin's method, and our own script averages over energy, so counts and shares are approximate.", "A shell's centre is the mean energy of the middle 80% of its filled states, over all its element's atoms, and its marks are the means around their 10% and 90% points. Its count includes its share of the bonds, so a formally empty shell has one too.", "Energies are from the Fermi level, and states are counted down to −12 eV, or −17 for In 5s and In 5p. A shell may have gaps between its marks, so its centre is a mean and needn't be a level. Weight in a distant band can pull a mark far out, and the centre too.", "Densities of states are of both spins, and are converged to about 5%, except beside narrow peaks and in dips. Those at the Fermi level are averaged over about 0.1 eV, so beside a steep edge they take in its tail.", "The rest of the states lies in shells that aren't named, such as most elements' outer s, or in no orbital, as between the atoms. Most metals' empty p shells aren't projected on, so their neighbours' counts and shares take in part of that weight.", "These states are calculated without spin–orbit coupling, which would split In 5p."], "values": {"filled_shells": {"Pd 4d": {"electrons_per_atom": 9.3, "centre_eV": -3.56, "lower_mark_eV": -4.9, "upper_mark_eV": -2.0}, "Cu 3d": {"electrons_per_atom": 9.7, "centre_eV": -3.27, "lower_mark_eV": -4.3, "upper_mark_eV": -2.5}, "In 5s": {"electrons_per_atom": 1.2, "centre_eV": -5.1, "lower_mark_eV": -8.8, "upper_mark_eV": -1.1}, "In 5p": {"electrons_per_atom": 1.9, "centre_eV": -3.68, "lower_mark_eV": -7.9, "upper_mark_eV": -0.6}}, "states_at_the_fermi_level_per_eV_per_atom": 0.38, "mean_states_per_eV_per_atom_in_ranges_from_the_fermi_level": {"−1.5 to 0 eV": 0.41, "−0.3 to 0 eV": 0.41, "0 to 0.3 eV": 0.39, "0 to 1.5 eV": 0.32}, "shares_at_the_fermi_level_percent": {"In 5p": 61, "In 5s": 19, "Pd 4d": 9, "Cu 3d": 4, "the rest": 7}, "states_at_the_fermi_level_per_eV_per_atom_of_its_element": {"Pd 4d": 0.2, "Cu 3d": 0.093, "In 5s": 0.11, "In 5p": 0.34}}, "structure": {"cell": {"a": 6.669, "c": 5.371}, "sites": [["Pd", "2a", 0, 0, 0], ["Cu", "2b", 0, 0, 0.5], ["In", "8j", 0.1613, 0.6613, 0.25]], "relaxed_in": "r²SCAN", "starting_structure": "a calculated one from the Alexandria database"}, "ground_state": {"method": "r²SCAN", "program": "our DFT code", "energy_above_hull_meV_per_atom": 54, "magnetic_order": "none"}, "notes_on_the_results": {"notes": ["Within 1.5 eV of the Fermi level the density of states, per eV and atom and averaged over about 0.1 eV, is highest (0.46) at −1.40 eV. Within 1.5 eV of the Fermi level it is lowest (0.27) at +0.95 eV."]}, "run_times": {"this_property": ["Our DFT code, r²SCAN single point with density of states (6 atoms, 9×9×9 k-mesh, 16×16×16 k-mesh for the density of states): 24 s on 16 vCPUs (AMD EPYC)."]}}